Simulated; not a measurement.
{"formula": "ZnNiTiO(PO4)2", "space_group": "Pnma", "property": "band gap", "method": {"name": "HSE06, without phonons or spin–orbit coupling", "program": "dft", "known_error": "In our tests on 44 magnetic insulators of 3d metals, HSE06 missed the measured gap, mostly an edge of absorption, by 0.7 eV on average, and was usually too wide."}, "notes": ["The least direct gap is taken within one spin.", "HSE06's band edges were sought on its k-mesh, at points where the ground state's bands lie at or near their edges, and where its own levels pointed to a narrower gap. So a place that symmetry doesn't fix is usually taken from those bands, and is only rough.", "Excitations within a partly filled d shell can absorb light far below this gap.", "Coordinates of k are in the reciprocal axes of the conventional cell.", "The remaining notes are on the crystal's structure and ground state.", "r²SCAN+U can choose the wrong magnetic order, or give one to a crystal that really has none."], "caution": "The crystal's structure or ground state is in some doubt; see the notes after the results.", "structure": {"cell": {"a": 14.122, "b": 6.168, "c": 7.504}, "sites": [["Zn", "4c", 0.2094, 0.25, 0.1738], ["Ni", "4a", 0, 0, 0], ["Ti", "4c", 0.112, 0.25, 0.6604], ["P", "4c", 0.3023, 0.25, 0.5924], ["P", "4c", 0.4315, 0.25, 0.1443], ["O", "4c", 0.0092, 0.25, 0.4943], ["O", "4c", 0.046, 0.25, 0.8529], ["O", "4c", 0.2329, 0.25, 0.432], ["O", "4c", 0.2392, 0.25, 0.7603], ["O", "4c", 0.4768, 0.25, 0.3292], ["O", "8d", 0.1367, 0.5583, 0.6227], ["O", "8d", 0.1401, 0.535, 0.0974]], "relaxed_in": "r²SCAN+U (U = 2.4 eV on Ni and 1.4 eV on Ti)", "starting_structure": "a calculated one from the Alexandria database"}, "values": {"band_gap_eV": 4.78, "gap_type": "between opposite spins", "valence_top_at": "zone-boundary point k = (0.5, 0, 0.5)", "conduction_bottom_at": "near k = (0.08, 0.37, 0.04)", "least_direct_gap_eV": 4.87, "least_direct_gap_at": "near k = (0, 0.27, 0)", "sizes_of_the_largest_moments_within_atomic_spheres_μB": {"Ni": 1.72}}, "ground_state": {"method": "r²SCAN+U", "program": "dft", "energy_above_hull_meV_per_atom": 44, "band_gap_eV": 3.69, "magnetic_order": "ferromagnetic", "kind_of_order_is_decided_in_this_method": false}, "notes_on_the_results": {"notes": ["The valence top is in the majority spin, and the conduction bottom in the other.", "The remaining notes are on the crystal's structure and ground state.", "The magnetic order is undecided, since the lowest states are too close to rank with confidence."]}, "run_times": {"this_property": ["HSE06 single point with band energies (56 atoms, 8 k-points, bands at 6 k-points, spin-polarised): 1.8 min on 32 vCPUs (Intel Xeon)."]}}